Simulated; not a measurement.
{"formula": "Ag3FeBr2F6", "space_group": "C2", "property": "magnetic ground state among collinear orders", "method": {"name": "r²SCAN+U (U = 2.5 eV on Fe)", "program": "dft", "known_error": "On oxides and halides with a U in our tests, it told rightly whether a magnet has a net moment or is an antiferromagnet in 158 of 184, missed measured ordered moments by 0.3 μB on average, and gave an order to 10 of 11 that really have none. Its competing phases and elements may have used any of our builds. Put on one zero, their energies agreed within 0.13 meV per atom in nine of ten, but about one magnetic run in fifty ended in another state."}, "notes": ["The moments are spins alone, and a site's is that within a sphere whose radius is about 0.4 of its atom's shortest bond.", "A label such as Ag1 counts that element's sites, in the structure's order.", "The polarisation is averaged over about 0.1 eV."], "caution": "Some of these results are doubtful; see the notes after them.", "structure": {"cell": {"a": 12.791, "b": 6.238, "c": 5.196, "beta": 90.55}, "sites": [["Ag", "2a", 0, 0, 0], ["Ag", "4c", 0.2193, 0.2036, 0.4229], ["Fe", "2b", 0, 0.5146, 0.5], ["Br", "4c", 0.1931, 0.9993, 0.8578], ["F", "4c", 0.0493, 0.2795, 0.2756], ["F", "4c", 0.0493, 0.7292, 0.2737], ["F", "4c", 0.1393, 0.4954, 0.6527]], "relaxed_in": "r²SCAN+U (U = 2.5 eV on Fe)", "starting_structure": "a calculated one from the Alexandria database"}, "values": {"magnetic_order": "ferrimagnetic", "kind_of_order_is_decided_in_this_method": true, "net_moment_μB_per_formula_unit": 3.0, "magnetisation_T": 0.17, "site_moments_μB": {"Ag1": -0.39, "Ag2": -0.25, "Fe": 3.99, "Br": -0.25, "F2": 0.06}, "spin_polarisation_at_fermi_level_percent": 99, "whole_band_gap_of_the_insulating_spin_eV": 2.8, "list_of_orders": [{"order": "parallel spins on Fe with Ag1 opposed", "energy_meV_per_magnetic_atom": 0}, {"order": "spins opposed in none of the Fe–Fe pairs at 5.20 Å, none at 6.24 Å and all at 7.12 Å", "energy_meV_per_magnetic_atom": 43}, {"order": "spins opposed in none of the Fe–Fe pairs at 5.20 Å, none at 6.24 Å and all at 7.12 Å (0.3 μB on only 1/3 of the Ag)", "energy_meV_per_magnetic_atom": 76}, {"order": "parallel spins on Fe with Ag1 opposed (0.3 μB on only 1/3 of the Ag)", "energy_meV_per_magnetic_atom": 81}, {"order": "spins opposed in all of the Fe–Fe pairs at 5.20 Å, none at 6.24 Å and none at 7.12 Å (0.2 μB on only 2/3 of the Ag)", "energy_meV_per_magnetic_atom": 84}]}, "ground_state": {"method": "r²SCAN+U", "program": "dft", "energy_above_hull_meV_per_atom": 58}, "notes_on_the_results": {"notes": ["By their coarse meshes of k-points, the list's energies can be several meV off.", "The crystal's relaxation moved far from the starting structure.", "The crystal's relaxation began in space group C2/m with 12 atoms in the primitive cell, and didn't keep that symmetry.", "The pairs that F bridges at over 140° are Ag–F–Fe at 3.99 Å (145°) and 4.13 Å (146°), all opposed.", "This is the lowest state found from 13 collinear starts. The list's distances and energies, per Fe, are from rougher runs with fewer k-points, on the structure relaxed from parallel spins. With the two compared states relaxed and with the full k-points, the best other state whose large spins aren't parallel lies 38 meV per Fe higher. The list leaves out further states, from +94 up.", "The electrons with a U may settle in several states, and this is the lowest that a search found in this cell.", "It is a half-metal, with its gap in the minority spin.", "The crystal comes out as a metal with its U, which suits insulators: a U favours moments, and an order of charges or orbitals that would open a gap can be missed."]}}